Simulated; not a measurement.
{"formula": "ZrO2", "space_group": "Fm-3m", "property": "the optical frequencies, with the atoms that move in each", "method": {"name": "lattice dynamics at Γ, starting from the crystal as relaxed in B3LYP", "program": "our DFT code", "run_in": "B3LYP", "as_run": ["Our DFT code calculated the vibrations at Γ by perturbation theory in B3LYP, for the relaxed crystal."], "in_general": "The harmonic frequencies at the zone centre of the primitive cell are calculated in the ground state's own method and magnetic order, for a metal or an insulator. They leave out the longitudinal shift, anharmonicity and the rest of the zone, so they can't show that a crystal is stable. Against 15 or more crystals' measurements, r²SCAN's and HSE06's highest frequency was typically 2 or 3% off, more if soft. Our DFT code gives the force constants, or VASP the forces on displaced atoms, from which our own scripts take them. The scripts impose the crystal's symmetry and the acoustic sum rule, and find the modes.", "caveats": ["Pure ZrO₂ is cubic only when very hot. Cubic crystals measured at room temperature usually hold Y or Ca, with O vacancies. This is the pure oxide."]}, "notes": ["Our DFT code calculated the vibrations at Γ by perturbation theory in B3LYP, for the relaxed crystal."], "structure": {"cell": {"a": 5.117}, "sites": [["Zr", "4a", 0, 0, 0], ["O", "8c", 0.25, 0.25, 0.25]], "relaxed_in": "B3LYP", "starting_structure": "a measured one from the Crystallography Open Database"}, "values": {"lowest_optical_vibration_at_Γ_in_cm⁻¹": 234, "highest_vibration_at_Γ_without_the_longitudinal_shift_in_cm⁻¹": 567}, "notes_on_the_results": {"notes": ["Optical vibrations at Γ in cm⁻¹, each with the element that has the largest share of its kinetic energy: 234 (×3, 74% O), 567 (×3, 100% O). In a polar crystal these are the transverse frequencies.", "Each element's frequency in cm⁻¹, if one of its atoms moved in every primitive cell, all in step, with the other atoms held, as a root mean square over sites and directions: Zr 119 and O 425. That leaves out the forces between an atom and its own copies, the nearest 3.6 Å away, so an atom that moved alone could be far faster. The root mean square of all the frequencies at Γ, with the three acoustic ones as zero, is 354 cm⁻¹."]}, "run_times": {"this_calculation": ["Our DFT code, B3LYP DFPT Γ-point phonons with their ground state (3 atoms, 7×7×7 k-mesh): 31 s on 16 vCPUs (Intel Xeon)."]}}